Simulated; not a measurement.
{"formula": "V2Ni13", "space_group": "P-1", "property": "relaxed structure and formation energy", "method": {"name": "r²SCAN", "program": "dft", "known_error": "On magnetic metals in our tests, it missed measured formation enthalpies by 0.08 eV per atom and volumes by 2% on average. Its competing phases and elements may have used any of our builds. Put on one zero, their energies agreed within 0.13 meV per atom in nine of ten, but about one magnetic run in fifty ended in another state."}, "notes": ["A learned potential took the relaxation's first steps, and DFT finished it. No distortion of lower symmetry was looked for, except any that an order of spins or orbitals brings, so the crystal may be unstable against one.", "The hull is built from a list of measured and predicted phases of these elements, in the same method. Most of those were relaxed by a learned potential and then loosely by DFT, which in a few left the potential's cell as it was.", "In our tests the cohesive energies of 22 transition metals missed by 0.4 eV per atom on average, and a compound carries its elements' errors in proportion.", "The states at the Fermi level are averaged over about 0.1 eV.", "A label such as Ni1 counts that element's sites, in the structure's order.", "The formation energy is relative to bcc V and ferromagnetic fcc Ni.", "Our list of phases has no other structure of this formula, so none was compared.", "r²SCAN can give a metal moments that are too large, or that the real one lacks, and can choose the wrong order."], "structure": {"cell": {"a": 4.293, "b": 6.047, "c": 6.53, "alpha": 72.31, "beta": 83.32, "gamma": 89.53}, "sites": [["V", "2i", 0.1997, 0.4052, 0.8011], ["Ni", "1a", 0, 0, 0], ["Ni", "2i", 0.067, 0.1331, 0.6046], ["Ni", "2i", 0.1319, 0.2673, 0.2029], ["Ni", "2i", 0.2675, 0.5338, 0.3982], ["Ni", "2i", 0.3327, 0.67, 0.9949], ["Ni", "2i", 0.3978, 0.7996, 0.5978], ["Ni", "2i", 0.4706, 0.9319, 0.2012]], "relaxed_in": "r²SCAN", "before_relaxation": {"source": "a calculated one from the Alexandria database", "space_group": "P-1", "cell": {"a": 4.333, "b": 6.106, "c": 6.612, "alpha": 72.16, "beta": 83.59, "gamma": 89.73}, "sites": [["V", "2i", 0.2009, 0.4033, 0.8001], ["Ni", "1a", 0, 0, 0], ["Ni", "2i", 0.0666, 0.1345, 0.6036], ["Ni", "2i", 0.1321, 0.2681, 0.2013], ["Ni", "2i", 0.2671, 0.5339, 0.3979], ["Ni", "2i", 0.3329, 0.6692, 0.9956], ["Ni", "2i", 0.3986, 0.7983, 0.5986], ["Ni", "2i", 0.4691, 0.9311, 0.2005]]}}, "values": {"formation_energy_eV_per_atom": -0.093, "energy_above_hull_meV_per_atom": 26, "cohesive_energy_eV_per_atom": 4.75, "band_gap_eV": 0.0, "states_at_fermi_level_per_eV_per_atom": 0.99, "unenhanced_sommerfeld_coefficient_mJ_per_K2_per_mol_of_atoms": 2.34, "density_g_per_cm3": 8.96, "volume_Å3_per_atom": 10.69, "magnetic_order": "ferromagnetic", "kind_of_order_is_decided_in_this_method": true, "net_moment_μB_per_formula_unit": 4.71, "dimensions_of_bonding": 3, "is_polar": false, "nearest_neighbours_Å": {"V–Ni": 2.42, "Ni–Ni": 2.44}, "neighbours": {"V": "12 Ni at 2.42 to 2.50 Å [cuboctahedron]", "Ni1": "10 Ni at 2.44 to 2.50 Å and 2 V at 2.50 Å [cuboctahedron]", "Ni2, Ni6 and Ni7": "11 Ni at 2.44 to 2.51 Å and 1 V at 2.45 to 2.48 Å [cuboctahedron]", "Ni3": "2 V at 2.42 and 2.48 Å and 10 Ni at 2.45 to 2.50 Å [cuboctahedron]", "Ni4 and Ni5": "9 Ni at 2.45 to 2.50 Å and 3 V at 2.43 to 2.50 Å [cuboctahedron]"}, "shortest_distances_of_other_pairs_Å": {"V–V": 3.43}, "lowest_mixture_of_other_formulas": [{"formula": "VNi3", "space_group": "I4/mmm", "share_of_atoms": 0.533, "formation_energy_eV_per_atom": -0.223, "structure_is_from": "the Materials Project"}, {"formula": "Ni", "share_of_atoms": 0.467}], "energy_above_that_mixture_meV_per_atom": 26}, "notes_on_the_results": {"notes": ["The relaxed crystal is itself among the listed phases, one from Alexandria."]}, "run_times": {"relaxation_and_ground_state": ["The learned potential PET-OMat, first guess at the structure, which DFT may not use (15 atoms): 7 s on 4 vCPUs (AMD EPYC).", "r²SCAN single point (15 atoms, 54 k-points, spin-polarised): 34 s on 4 vCPUs (AMD EPYC).", "r²SCAN single point, 15 runs (15 atoms): from 15 s (300 k-points, light settings) to 71 s (300 k-points, spin-polarised, light settings) on 16 vCPUs, summing to 9.8 min.", "r²SCAN relaxation, 2 runs (15 atoms, 240 k-points): 22 s (6 steps) and 66 s (spin-polarised, 5 steps) on 16 vCPUs (AMD EPYC).", "r²SCAN single point with band energies, 3 runs (15 atoms, 576 k-points, spin-polarised): from 82 s to 2.2 min (both of those: bands at 232 k-points) on 16 vCPUs, summing to 5.0 min.", "Together these used 4.4 vCPU-hours."]}}